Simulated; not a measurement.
{"formula": "Y6GeS5", "space_group": "C2/m", "property": "orbital make-up of the electronic states", "method": {"name": "r²SCAN, with Löwdin's projections of the states", "program": "our DFT code", "known_error": "In our tests on 61 crystals, our DFT code and VASP agreed within 0.05 eV on a centre and 1 point on a share nine times in ten, but another choice of orbitals often changes a share by 10 to 60% of itself, and typically moves a centre by 0.1 eV, or by 0.3 for an early metal's d and 0.7 for a metal's p."}, "notes": ["Our DFT code projects the states on free atoms' orbitals, made orthogonal by Löwdin's method, and our own script averages over energy, so counts and shares are approximate.", "A shell's centre is the mean energy of the middle 80% of its filled states, over all its element's atoms, and its marks are the means around their 10% and 90% points. Its count includes its share of the bonds, so a formally empty shell has one too.", "Energies are from the Fermi level, and states are counted down to −17 eV. A shell may have gaps between its marks, so its centre is a mean and needn't be a level. Weight in a distant band can pull a mark far out, and the centre too.", "Densities of states are of both spins, and are converged to about 5%, except beside narrow peaks and in dips. Those at the Fermi level are averaged over about 0.1 eV, so beside a steep edge they take in its tail.", "The rest of the states lies in shells that aren't named, such as most elements' outer s, or in no orbital, as between the atoms. Most metals' empty p shells aren't projected on, so their neighbours' counts and shares take in part of that weight.", "The d shell of Y is wide enough to take in part of the neighbours' states, so its weight in the filled states and at the Fermi level can be too high."], "structure": {"cell": {"a": 6.857, "b": 11.875, "c": 6.851, "beta": 109.46}, "sites": [["Y", "4i", 0.2491, 0, 0.7506], ["Y", "8j", 0.2491, 0.166, 0.2495], ["Ge", "2a", 0, 0, 0], ["S", "2d", 0, 0.5, 0.5], ["S", "4g", 0, 0.3331, 0], ["S", "4h", 0, 0.1671, 0.5]], "relaxed_in": "r²SCAN", "starting_structure": "a calculated one from the Alexandria database"}, "values": {"filled_shells": {"Y 4d": {"electrons_per_atom": 2.1, "centre_eV": null, "lower_mark_eV": null, "upper_mark_eV": -0.4}, "Ge 4s": {"electrons_per_atom": 1.3, "centre_eV": -8.91, "lower_mark_eV": -9.0, "upper_mark_eV": -7.5}, "Ge 4p": {"electrons_per_atom": 3.2, "centre_eV": -2.29, "lower_mark_eV": -3.7, "upper_mark_eV": -1.8}, "S 3p": {"electrons_per_atom": 4.7, "centre_eV": -5.41, "lower_mark_eV": -6.4, "upper_mark_eV": -4.5}}, "states_at_the_fermi_level_per_eV_per_atom": 0.35, "mean_states_per_eV_per_atom_in_ranges_from_the_fermi_level": {"−1.5 to 0 eV": 0.21, "−0.3 to 0 eV": 0.33, "0 to 0.3 eV": 0.4, "0 to 1.5 eV": 0.54}, "shares_at_the_fermi_level_percent": {"Y 4d": 82, "S 3p": 8, "Ge 4p": 3, "the rest": 7}, "states_at_the_fermi_level_per_eV_per_atom_of_its_element": {"Y 4d": 0.58, "Ge 4s": 0.003, "Ge 4p": 0.14, "S 3p": 0.065}}, "ground_state": {"method": "r²SCAN", "program": "our DFT code", "energy_above_hull_meV_per_atom": 2, "magnetic_order": "none"}, "notes_on_the_results": {"notes": ["Part of Y 4d lies far down, among the s bands, which pull its lower mark down to −10.7 eV, and can pull its centre too, which comes out at −3.92 eV, so neither is given as a value.", "Within 1.5 eV of the Fermi level the density of states, per eV and atom and averaged over about 0.1 eV, is highest (0.75) at the upper end of that range. Within 1.5 eV of the Fermi level it is lowest (0.080) at the lower end of that range."]}, "run_times": {"this_property": ["Our DFT code, r²SCAN single point with density of states (12 atoms, 6×6×6 k-mesh, 1,440-point k-mesh for the density of states): 42 s on 16 vCPUs (AMD EPYC)."]}}